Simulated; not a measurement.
{"formula": "MnP2S6", "space_group": "R3", "property": "refractive index and optical absorption", "method": {"name": "r²SCAN+rVV10 by independent particles, moved to HSE06's gap, without excitons, local fields, phonons or spin–orbit coupling", "program": "dft", "known_error": "We have no test on magnets, and in our tests on 54 other crystals with direct gaps over 1.2 eV, it missed the refractive index measured below the gap by 3% on average."}, "notes": ["In a magnet one shift for all transitions is crude, and those within an ion's own shell, which colour many such crystals, are missing. Local fields would lower the index and the absorption most for light polarised perpendicular to its layers. In our tests on four layered semiconductors, that index less the one within the layers was 0.2 to 0.6 too high, so a large birefringence may be half the real one, and a small one many times too small or of the wrong sign.", "The onsets share the error of HSE06's gap. In our tests on 44 magnetic insulators of 3d metals, HSE06 missed the measured gap, mostly an edge of absorption, by 0.7 eV on average, and was usually too wide.", "Coordinates of k are in the reciprocal axes of the conventional cell.", "The remaining notes are on the crystal's structure and ground state.", "Without a U, the gap in r²SCAN+rVV10 of a compound with moments on an open d shell can be several times too narrow.", "r²SCAN+rVV10 can choose the wrong magnetic order, or give one to a crystal that really has none."], "structure": {"cell": {"a": 5.838, "c": 19.086}, "sites": [["Mn", "3a", 0, 0, 0], ["P", "3a", 0, 0, 0.2766], ["P", "3a", 0, 0, 0.3893], ["S", "9b", 0.0111, 0.3157, 0.0817], ["S", "9b", 0.0101, 0.6953, 0.9182]], "relaxed_in": "r²SCAN+rVV10", "starting_structure": "a calculated one from the Alexandria database"}, "values": {"refractive_index_at_long_wavelengths": 3.18, "electronic_permittivity": 10.1, "refractive_index_at_589_nm": 3.26, "refractive_index_at_589_nm_by_polarisation": {"across c": 3.47, "along c": 2.79}, "birefringence_at_long_wavelengths": 0.531, "birefringence_at_589_nm": 0.674, "abbe_number": null, "onset_of_direct_absorption_at_1_per_μm_eV": 1.26, "onset_above_band_gap_eV": 0.19, "onset_of_direct_absorption_at_10_per_μm_eV": 1.48, "direct_absorption_at_589_nm_per_μm": 27, "efficiency_of_an_ideal_solar_cell_0.5_μm_thick_by_direct_absorption_percent": 26.4}, "ground_state": {"method": "r²SCAN+rVV10", "program": "dft", "energy_above_hull_meV_per_atom": 41, "magnetic_order": "ferromagnetic"}, "notes_on_the_results": {"notes": ["Every transition is moved up by 0.33 eV, which makes the least direct gap 1.26 eV, as in HSE06. The band gap in HSE06 is 1.07 eV, and without phonons nothing is absorbed between the two.", "The transition across r²SCAN+rVV10's least direct gap, at a point near k = (0.43, −0.28, 0.92), is weak: its Kane energy 2|p|²/m is 0.09 eV, as a mean over polarisations (0.12 across c and 0.02 along c). No transition at that point up to 3.0 eV higher has a mean Kane energy of 1 eV.", "The polarisations' onsets lie close together: their spread, from where one reaches 1 per μm to where all do, is 0.02 eV.", "Up to 8 eV, the mean ε₂, smoothed by 0.1 eV, has peaks of 9.7 at 1.7 eV and 8.7 at 5.7 eV.", "Light of 589 nm lies above the direct gap, so the index there is the real part of a complex one, which we haven't tested and which can change fast with the wavelength. The mean index doesn't rise from 656 nm to 486, where it is 2.85 and 2.84, so it has no Abbe number.", "Sunlight (AM1.5G) offers 44.8 mA/cm² above the band gap of 1.07 eV, of which a film 500 nm thick on a mirror, with no reflection at its front, absorbs 37.0 by direct transitions. With only the radiative loss of a perfect absorber with that gap, a film's efficiency would be 26.4%."]}, "run_times": {"this_property": ["HSE06 single point with band energies, 2 runs (9 atoms, 50 k-points, bands at 5 k-points, spin-polarised): 31 to 35 s each on 16 vCPUs (AMD EPYC).", "PBEsol+U single point, 6 runs (9 atoms, 16 k-points, spin-polarised): 5 to 9 s each on 4 vCPUs (AMD EPYC), summing to 45 s.", "PBEsol+U search for the lowest filling of the orbitals (9 atoms, 16 k-points, spin-polarised, light settings): 5 s on 4 vCPUs (AMD EPYC).", "r²SCAN+rVV10 single point with independent-particle optics (9 atoms, 200 k-points, 74 bands, k·p interpolation between the k-points, spin-polarised): 21 s on 16 vCPUs (AMD EPYC).", "r²SCAN+rVV10 single point with independent-particle optics (9 atoms, 200 k-points, 1 k-point for the optics, 19 empty bands, spin-polarised): 32 s on 16 vCPUs (AMD EPYC).", "Together these used 35 vCPU-minutes."]}}